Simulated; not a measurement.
{"formula": "MgAg2Zn9", "space_group": "R-3m", "property": "relaxed structure and formation energy", "method": {"name": "r²SCAN", "program": "dft", "known_error": "On alloys and other crystals with few anions or none in our tests, it missed measured formation enthalpies by 0.05 eV per atom and volumes by 1.5% on average. Its competing phases and elements may have used any of our builds. Put on one zero, their energies agreed within 0.13 meV per atom in nine of ten, but about one magnetic run in fifty ended in another state."}, "notes": ["A learned potential took the relaxation's first steps, and DFT finished it. No distortion of lower symmetry was looked for, except any that an order of spins or orbitals brings, so the crystal may be unstable against one.", "The hull is built from a list of measured and predicted phases of these elements, in the same method. Most of those were relaxed by a learned potential and then loosely by DFT, which in a few left the potential's cell as it was.", "In our tests the cohesive energies of 22 transition metals missed by 0.4 eV per atom on average, and a compound carries its elements' errors in proportion.", "The states at the Fermi level are averaged over about 0.1 eV.", "A label such as Zn1 counts that element's sites, in the structure's order.", "The formation energy is relative to hcp Mg, fcc Ag and hcp Zn.", "Our list of phases has no other structure of this formula, so none was compared."], "structure": {"cell": {"a": 5.046, "c": 24.986}, "sites": [["Mg", "3a", 0, 0, 0], ["Ag", "6c", 0, 0, 0.1424], ["Zn", "3b", 0, 0, 0.5], ["Zn", "6c", 0, 0, 0.3333], ["Zn", "18h", 0.1648, 0.8352, 0.2479]], "relaxed_in": "r²SCAN", "before_relaxation": {"source": "a calculated one from the Alexandria database", "space_group": "R-3m", "cell": {"a": 5.091, "c": 25.662}, "sites": [["Mg", "3a", 0, 0, 0], ["Ag", "6c", 0, 0, 0.1433], ["Zn", "3b", 0, 0, 0.5], ["Zn", "6c", 0, 0, 0.3333], ["Zn", "18h", 0.1649, 0.8351, 0.2479]]}}, "values": {"formation_energy_eV_per_atom": -0.057, "energy_above_hull_meV_per_atom": 13, "cohesive_energy_eV_per_atom": 1.78, "band_gap_eV": 0.0, "states_at_fermi_level_per_eV_per_atom": 0.18, "unenhanced_sommerfeld_coefficient_mJ_per_K2_per_mol_of_atoms": 0.42, "density_g_per_cm3": 7.49, "volume_Å3_per_atom": 15.3, "magnetic_order": "none", "dimensions_of_bonding": 3, "is_polar": false, "nearest_neighbours_Å": {"Zn–Zn": 2.49, "Ag–Zn": 2.9, "Mg–Zn": 2.91}, "neighbours": {"Mg": "18 Zn (6 at 2.91 and 12 at 3.30 Å) and 2 Ag at 3.56 Å", "Ag": "12 Zn (6 at 2.90, 3 at 2.98 and 3 at 3.01 Å), 3 Ag at 3.16 Å and 1 Mg at 3.56 Å", "Zn1": "6 Zn at 2.51 Å and 6 Ag at 2.98 Å [icosahedron]", "Zn2": "9 Zn (3 at 2.57, 3 at 2.59 and 3 at 2.91 Å) and 3 Mg at 2.91 Å", "Zn3": "7 Zn at 2.49 to 2.59 Å, 3 Ag (2 at 2.90 and 1 at 3.01 Å) and 2 Mg at 3.30 Å [icosahedron]"}, "lowest_mixture_of_other_formulas": [{"formula": "AgZn5", "space_group": "P-62m", "share_of_atoms": 0.5, "formation_energy_eV_per_atom": -0.032, "structure_is_from": "OQMD"}, {"formula": "MgAgZn4", "space_group": "F-43m", "share_of_atoms": 0.5, "formation_energy_eV_per_atom": -0.109, "structure_is_from": "Alexandria"}], "energy_above_that_mixture_meV_per_atom": 13}, "notes_on_the_results": {"notes": ["No lower state came from starting with parallel spins."]}, "run_times": {"relaxation_and_ground_state": ["The learned potential PET-MAD, first guess at the structure, which DFT may not use (12 atoms): 15 s on 4 vCPUs (AMD EPYC).", "r²SCAN single point, 5 runs (12 atoms): from 8 s (196 k-points, light settings) to 22 s (500 k-points) on 4 vCPUs (AMD EPYC), summing to 71 s.", "r²SCAN relaxation (12 atoms, 242 k-points, 5 steps): 11 s on 16 vCPUs (AMD EPYC).", "r²SCAN single point with band energies (12 atoms, 256 k-points, bands at 150 k-points): 10 s on 16 vCPUs (AMD EPYC).", "Together these used 11 vCPU-minutes."]}}